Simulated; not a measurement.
{"material": "amorphous Al₈₄Hf₁₆ oxide", "nominal_atomic_percent": {"Al": 32.56, "Hf": 6.2, "O": 61.24}, "how_its_cells_were_made": "The learned potential PET-MAD-S 1.6 cooled 6 melts of about 98 atoms (starting temperature 3100 to 3500 K) at 68 to 77 K/ps, with its pressure corrected to DFT's, to 45% of their starting temperature, and then to 300 K in a few ps. VASP, in r²SCAN+rVV10 without spin, then relaxed each glass's atoms and volume at 0 K. Springs kept the hot anions from pairing. So fast a quench leaves more disorder than a real glass has, and the composition may really crystallise or unmix.", "cell": "Number 1 of 6. One cell's values scatter about the glass's.", "atoms_in_the_cell": {"Al": 32, "Hf": 6, "O": 60}, "structure": {"method": "A learned potential's quench, last relaxed in r²SCAN+rVV10 by our DFT code.", "cubic_cell_side_angstrom": 10.374, "positions_angstrom": {"Al": [[6.38, 1.06, 3.01], [2.75, 5.36, 4.83], [0.28, 6.75, 9.72], [4.73, 9.26, 1.8], [0.71, 9.55, 8.27], [0.12, 9.6, 2.96], [8.07, 7.48, 8.87], [5.52, 6.77, 3.32], [3.05, 2.56, 5.82], [0.48, 4.14, 3.24], [1.15, 6.87, 2.34], [1.48, 10.27, 5.73], [8.28, 7.84, 4.55], [3.31, 4.69, 1.95], [5.4, 8.91, 9.27], [8.21, 3.04, 4.49], [5.04, 1.53, 8.01], [4.41, 0.08, 5.25], [7.24, 9.78, 6.77], [9.29, 4.39, 8.68], [9.05, 5.64, 1.09], [6.55, 4.46, 8.48], [2.91, 7.92, 4.25], [8.38, 2.89, 1.59], [3.01, 0.12, 10.03], [5.57, 4.09, 5.98], [8.99, 0.6, 5.22], [5.97, 4.06, 1.44], [0.11, 0.76, 0.59], [0.3, 3.56, 6.4], [1.67, 2.11, 8.41], [3.97, 3.65, 10.05]], "Hf": [[3.05, 7.16, 9.65], [7.91, 8.65, 1.44], [8.64, 1.42, 8.65], [2.8, 1.62, 2.62], [0.37, 6.88, 6.64], [5.53, 7.34, 6.39]], "O": [[1.94, 3.19, 6.98], [9.16, 8.24, 3.07], [1.66, 1.32, 10.08], [5.66, 3.14, 7.48], [4.75, 0.93, 3.7], [1.11, 4.35, 4.87], [3.89, 4.0, 5.25], [9.05, 7.24, 0.38], [3.61, 0.19, 1.34], [3.53, 2.45, 8.89], [3.21, 5.2, 0.18], [7.84, 5.72, 8.82], [9.82, 7.74, 8.46], [7.98, 9.46, 5.15], [2.29, 1.54, 4.61], [6.71, 0.69, 8.03], [7.07, 8.66, 9.84], [7.7, 1.36, 4.14], [10.04, 4.98, 7.21], [2.98, 9.45, 5.16], [9.32, 3.25, 3.06], [1.54, 0.63, 7.4], [6.81, 3.93, 4.81], [0.12, 0.03, 4.56], [1.95, 6.82, 5.41], [5.55, 9.45, 6.07], [4.55, 7.67, 8.26], [1.46, 8.36, 3.17], [9.21, 2.03, 0.37], [4.25, 6.58, 4.89], [2.11, 9.09, 9.36], [10.26, 5.62, 2.42], [1.63, 6.5, 8.48], [1.42, 7.17, 0.65], [9.45, 2.52, 5.62], [4.53, 0.09, 9.08], [0.77, 8.87, 6.64], [10.1, 5.06, 10.11], [2.5, 5.89, 3.04], [8.88, 0.34, 6.98], [9.94, 10.36, 9.37], [7.9, 3.29, 8.68], [6.36, 10.0, 1.98], [7.21, 8.1, 7.41], [4.32, 8.2, 3.1], [7.75, 4.53, 1.29], [6.67, 7.11, 4.69], [5.84, 5.48, 7.07], [6.7, 2.45, 1.95], [10.29, 2.71, 8.29], [4.47, 8.33, 0.33], [4.13, 3.09, 1.4], [5.64, 4.2, 10.01], [1.92, 3.49, 2.41], [5.02, 5.2, 2.47], [6.73, 7.27, 2.11], [1.14, 0.66, 2.16], [9.42, 10.06, 1.57], [4.19, 1.36, 6.43], [9.33, 6.82, 5.4]]}}, "density": {"method": "The volume that VASP's r²SCAN+rVV10 gave after the learned potential's quench.", "known_error": "It was 4% from the measured density (root mean square) in 45 oxide glasses and dense films.", "g_per_cm3": 4.3}, "thermal_conductivity": {"method": "Calculated by the harmonic theory of Allen and Feldman, in r²SCAN+rVV10 without spin, by our plane-wave PAW DFT code. That relaxed the cell's atoms again at its volume, to 0.003 eV/Å, and found its force constants by perturbation theory, at 500 eV and Γ. They were interpolated to 4×4×4 wavevectors, with the long-ranged forces of the Born charges. A mode's diffusivity sums its couplings to the others by the heat flux, and we gave that sum's delta function a Gaussian's standard deviation of 1.5 meV, which is four spacings of the lower half of the modes. The modes have Bose–Einstein statistics, and the structure is frozen at every temperature. Anharmonicity, the long free paths of sound waves, any electrons' heat and a film's interfaces are left out.", "known_error": "It usually reads low, and it failed its check on films. For about 55 bulk oxide glasses at room temperature, it gave a median 0.8 of the measured value, and 0.65 to 1.1 for eight in ten. About a quarter of those were measured as diffusivities, which we multiplied by our own heat capacities. For 19 oxide and nitride films the median was 0.8 too, but that range was 0.5 to 1.6, and it predicted the changes between one laboratory's films no better than assuming none. In–Zn and In–Ga–Zn oxides read 0.45 to 0.75, and no oxide of Hf or Zr could be checked. Other temperatures are nearly unchecked, and the cold values can be much lower still, as Si₃N₄'s was at 100 K.", "at_300_k_w_per_m_k": 1.2, "along_x_y_and_z_at_300_k_w_per_m_k": [1.35, 1.12, 1.12], "by_temperature_w_per_m_k": {"100 K": 0.454, "150 K": 0.721, "200 K": 0.928, "250 K": 1.08, "300 K": 1.2, "400 K": 1.34, "500 K": 1.43, "600 K": 1.48}}, "dielectric_response": {"method": "Perturbation theory in r²SCAN+rVV10 by our DFT code, on a shifted 2×2×2 mesh, with the ions' part from the harmonic modes at Γ. One soft mode can dominate that part in a cell.", "known_error": "These weren't themselves checked against measurements. In 356 oxide cells both constants were a median 2% above those of a method in VASP, whose static constant erred by about 25% against measured oxides. That one was 1.6 to 1.8 times too high for five of nine films with much La or Zr, and only 0.4 to 0.6 of the four highest measured constants, those of Nb₂O₅, SrTa₂O₆, LaLuO₃ and a bismuth borate.", "electronic_dielectric_constant": 3.01, "static_dielectric_constant": 9.01, "mean_born_charges_e": {"Al": 2.81, "Hf": 4.61, "O": -1.96}}, "run_times": ["r²SCAN+rVV10 relaxation, perturbation theory with a field and Allen–Feldman sums in our DFT code (98 atoms): 395 s on 16 vCPUs (AMD EPYC)."]}